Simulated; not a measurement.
{"formula": "Rb4Sn3Cl10", "space_group": "I4/mmm", "property": "effective masses", "method": {"name": "r²SCAN+rVV10 without spin–orbit coupling or phonons, as the bare bands' conductivity masses, averaged over each edge's carriers at 300 K", "program": "The DFT code and BoltzTraP2 26.3.1", "known_error": "In our tests against HSE06 with spin–orbit coupling, r²SCAN's mean masses were 8% off for the electrons of 12 semiconductors and 13% off for the holes of nine, which were mostly too light."}, "notes": ["A carrier's mass is the harmonic mean over directions.", "The distance to the next band is the least at one k-point, among the states within 0.1 eV of the edge.", "Spin–orbit coupling on its heavy atoms can change the masses markedly.", "Values are capped at 50 mₑ. A heavier mass is only rough, and the interpolation's noise can make it far too light.", "Coordinates of k are in the reciprocal axes of the conventional cell.", "The remaining notes are on the crystal's structure and ground state.", "The gap of a halide in r²SCAN+rVV10 is typically 25 to 35% too narrow, by our tests.", "With spin–orbit coupling a gap in r²SCAN+rVV10 is usually too narrow, so it needn't be nearer the real one than the gap without."], "values": {"electron_mass_mₑ": 0.32, "electron_masses_by_direction_mₑ": {"in the ab plane": 0.22, "along c": 24}, "electron_density_of_states_mass_mₑ": 0.92, "effective_density_of_conduction_states_at_300_K_per_cm3": 2.2e+19, "conduction_bottom_at": "zone-boundary point k = (0.5, 0.5, 0)", "distance_to_the_next_conduction_band_eV": 0.0, "hole_mass_mₑ": 0.18, "hole_masses_by_direction_mₑ": {"in the ab plane": 0.12, "along c": "over 50"}, "hole_density_of_states_mass_mₑ": 0.4, "effective_density_of_valence_states_at_300_K_per_cm3": 6.5e+18, "valence_top_at": "zone-boundary point k = (0.5, 0.5, 0)", "distance_to_the_next_valence_band_eV": 0.49}, "structure": {"cell": {"a": 5.5, "c": 38.142}, "sites": [["Rb", "4e", 0, 0, 0.3006], ["Rb", "4e", 0, 0, 0.4318], ["Sn", "2a", 0, 0, 0], ["Sn", "4e", 0, 0, 0.1463], ["Cl", "4c", 0, 0.5, 0], ["Cl", "4e", 0, 0, 0.072], ["Cl", "4e", 0, 0, 0.2171], ["Cl", "8g", 0, 0.5, 0.1434]], "relaxed_in": "r²SCAN+rVV10", "starting_structure": "a calculated one from the Alexandria database"}, "ground_state": {"method": "r²SCAN+rVV10", "program": "dft", "energy_above_hull_meV_per_atom": 69, "magnetic_order": "none"}, "notes_on_the_results": {"notes": ["Holes, whose edge lies at the zone-boundary point k = (0.5, 0.5, 0): 0.12 mₑ in the ab plane and over 100000 along c, with a harmonic mean of 0.18. Their density-of-states mass, with all bands and valleys, is 0.40 mₑ. At the edge's own wavevector, the next band lies 0.50 eV lower. Among the states within 0.1 eV of the edge, that vertical distance falls to about 0.49 eV."]}, "run_times": {"this_property": ["r²SCAN+rVV10 single point with band energies, 6 runs (17 atoms, 25 k-points): from 10 s (bands at 21 k-points) to 41 s (bands at 320 k-points) on 16 vCPUs (Intel Xeon), summing to 2.7 min.", "r²SCAN+rVV10 single point with band energies (17 atoms, 25 k-points, bands at 1 k-point): 5 s on 4 vCPUs (AMD EPYC).", "BoltzTraP2, band interpolation and Boltzmann transport (17 atoms, 7 bands, 422 irreducible k-points): 5 s on 4 vCPUs (AMD EPYC).", "Together these used 44 vCPU-minutes."]}}